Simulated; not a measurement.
{"formula": "CsTlGeSeS2", "space_group": "C2/m", "property": "refractive index and optical absorption", "method": {"name": "r²SCAN+rVV10 by independent particles, moved to HSE06's gap, without excitons, local fields, phonons or spin–orbit coupling", "program": "dft", "known_error": "In our tests on 54 crystals with direct gaps over 1.2 eV, it missed the refractive index measured below the gap by 3% on average, while Abbe numbers were about a quarter too high, and absorption near the edge was often only half the measured."}, "notes": ["If p, d or f levels of Tl form a band edge, spin–orbit coupling mixes them, which can brighten a weak or forbidden transition, though not one that parity forbids.", "The onsets share the error of HSE06's gap. In our tests on 150 semiconductors to which it gave 1 to 4 eV, HSE06 missed the measured gap by 0.3 eV on average, and was up to about 1 eV too narrow in ionic ones.", "Coordinates of k are in the reciprocal axes of the conventional cell.", "The remaining notes are on the crystal's structure and ground state.", "The gap in r²SCAN+rVV10 is typically 20 to 30% too narrow, by our tests."], "caution": "Some of these results are doubtful; see the notes after them.", "values": {"refractive_index_at_long_wavelengths": 2.33, "electronic_permittivity": 5.41, "refractive_index_at_589_nm": 2.5, "refractive_index_at_589_nm_by_polarisation": {"along b": 2.42, "at 24° from a": 2.49, "at 61° from c": 2.6}, "birefringence_at_long_wavelengths": 0.158, "birefringence_at_589_nm": 0.181, "abbe_number": null, "onset_of_direct_absorption_at_1_per_μm_eV": 2.84, "onset_above_band_gap_eV": 0.37, "onset_of_direct_absorption_at_10_per_μm_eV": 3.01, "direct_absorption_at_589_nm_per_μm": 0, "efficiency_of_an_ideal_solar_cell_0.5_μm_thick_by_direct_absorption_percent": 5.5}, "structure": {"cell": {"a": 13.575, "b": 6.908, "c": 9.971, "beta": 127.42}, "sites": [["Cs", "4i", 0.2142, 0, 0.843], ["Tl", "4i", 0.4074, 0, 0.6178], ["Ge", "4i", 0.1185, 0, 0.1889], ["Se", "4i", 0.1172, 0, 0.4189], ["S", "4g", 0, 0.2415, 0], ["S", "4i", 0.3044, 0, 0.2578]], "relaxed_in": "r²SCAN+rVV10", "starting_structure": "a calculated one from the Open Quantum Materials Database"}, "ground_state": {"method": "r²SCAN+rVV10", "program": "dft", "energy_above_hull_meV_per_atom": 0, "magnetic_order": "none"}, "notes_on_the_results": {"notes": ["Every transition is moved up by 0.49 eV, which makes the least direct gap 2.84 eV, as in HSE06. The band gap in HSE06 is 2.48 eV, and without phonons nothing is absorbed between the two.", "The transition across r²SCAN+rVV10's least direct gap, at a point near k = (0.36, 0.45, 0.14), is weak: its Kane energy 2|p|²/m is 0.17 eV, as a mean over polarisations. The first transition at that point whose mean Kane energy is 1 eV or more lies 0.62 eV higher.", "The polarisations' onsets lie close together: their spread, from where one reaches 1 per μm to where all do, is 0.04 eV.", "Up to 10 eV, the mean ε₂, smoothed by 0.1 eV, has peaks of 6.6 at 5.1 eV, 7.0 at 5.8 eV and 8.1 at 7.0 eV.", "The mean index rises by 0.1857 from 656 to 486 nm, for an Abbe number of 8.1, which doesn't count, since with phonons the crystal would absorb some of that light across its indirect gap.", "Sunlight (AM1.5G) offers 6.5 mA/cm² above the band gap of 2.48 eV, of which a film 500 nm thick on a mirror, with no reflection at its front, absorbs 2.8 by direct transitions. With only the radiative loss of a perfect absorber with that gap, a film's efficiency would be 5.5%. With so indirect a gap a real film also absorbs with a phonon's help, as silicon does, and could be far more efficient.", "Spin–orbit coupling, which is left out, narrows the least direct gap by 0.08 eV, and may move the onsets by as much.", "The remaining notes are on the crystal's structure and ground state.", "The crystal's relaxation began in space group P-1 with 12 atoms in the primitive cell, and ended within 0.03 Å of the higher symmetry of space group C2/m."]}, "run_times": {"this_property": ["HSE06 single point with band energies (12 atoms, 36 k-points, bands at 11 k-points): 29 s on 32 vCPUs (Intel Xeon).", "r²SCAN+rVV10 single point with independent-particle optics (12 atoms, 48 k-points, 129 bands, k·p interpolation between the k-points): 91 s on 16 vCPUs (Intel Xeon).", "r²SCAN+rVV10 single point with independent-particle optics (12 atoms, 48 k-points, 1 k-point for the optics, 24 empty bands): 27 s on 16 vCPUs (Intel Xeon).", "Together these used 47 vCPU-minutes."]}}